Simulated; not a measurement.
{"formula": "Sc3Ru4Ga", "space_group": "P4/mmm", "property": "optical response and colour of a metal", "method": {"name": "r²SCAN", "program": "dft", "known_error": "In our tests on 21 metals, its reflectance near 633 nm missed the measured one by 4 percentage points in the median, but by 19 to 28 in copper, TiN and AuAl₂, and in an earlier test by 38 in VN."}, "notes": ["The spectrum is that of independent particles, without local fields or spin–orbit coupling. The free electrons' damping isn't calculated, but taken as 0.1 eV. The transitions between bands are smeared by 0.1 eV, and their lifetimes, which would smooth peaks and dips, are left out.", "A reflectance is a flat surface's at normal incidence, and the colour is that of its mirror reflection in daylight. They and ε are means over polarisations. The film is free-standing and has that mean ε, and the sunlight is AM1.5G. The sphere is far smaller than the wavelength, and a value for a range is a mean over photon energy. The dip is the lowest clear local minimum from 390 to 750 nm, and its place is only rough.", "The lowest plasmon is taken as the first energy at which ε₁ rises through zero with an ε₂ under 2, or under 5 if that zero is sharp. The strongest peak of energy loss can lie far higher. Over 8 eV ε₁ often grazes zero, so the plasmon can be many eV wide, and another zero could have counted. Its energy hasn't been tested against measurement."], "values": {"unscreened_plasma_energy_of_free_electrons_eV": 6.11, "least_unscreened_plasma_energy_over_polarisations_eV": 5.54, "polarisation_of_plasmon_and_onset": "across c", "lowest_plasmon_eV": 11.68, "interband_onset_eV": null, "reflectance_percent": {"450 nm": 44, "550 nm": 37, "633 nm": 40, "650 nm": 42}, "permittivity_at_633_nm": {"ε1": 1.6, "ε2": 9.1}, "dip_in_reflectance": {"wavelength_nm": 570, "reflectance_percent": 35}, "interband_ε2": {"0.5 eV": 52, "0.75 eV": 30, "1 eV": 15, "1.25 eV": 9.5, "1.5 eV": 9.3, "2 eV": 8.7, "3 eV": 13, "5 eV": 13}, "colour_CIELAB": {"L*": 68, "a*": 2, "b*": -6, "C*": 6}, "sunlight_absorbed_by_an_opaque_piece_percent": 41, "daylight_through_a_10_nm_film_percent": 38, "width_of_hyperbolic_range_eV": 0.0, "absorption_of_a_small_sphere_in_water_um2_per_um3": {"400 to 700 nm": 15, "700 to 1350 nm": 8.2}, "mean_interband_ε2_from_800_to_2500_nm": 20}, "structure": {"cell": {"a": 3.169, "c": 12.423}, "sites": [["Sc", "1a", 0, 0, 0], ["Sc", "2g", 0, 0, 0.2587], ["Ru", "2h", 0.5, 0.5, 0.1292], ["Ru", "2h", 0.5, 0.5, 0.3891], ["Ga", "1b", 0, 0, 0.5]], "relaxed_in": "r²SCAN", "starting_structure": "a calculated one from the Alexandria database"}, "ground_state": {"method": "r²SCAN", "program": "dft", "energy_above_hull_meV_per_atom": 34, "magnetic_order": "none"}, "notes_on_the_results": {"notes": ["The free electrons' plasma energy is 6.11 eV (6.4 across c and 5.5 along c). The plasmon is given for light polarised across c, where the crystal conducts best. That polarisation's ε₁ first rises through zero at 1.76 eV, but with an ε₂ of 10 that is too damped to count as a plasmon. The lowest zero that is sharp, or has little loss, is the plasmon at 11.68 eV.", "Up to 8 eV, the mean ε₂ of the transitions between bands has a local peak of 19 at 4.1 eV. For light polarised across c, the ε₂ of the transitions between bands is already over 1 at 0.3 eV, the lowest energy that is looked at, so no onset is given. A clear window, in which it stays under 1 just above the plasmon, is looked for only where the plasmon lies under 5 eV.", "At 633 nm, by axis, ε is 3.7 + 10i across c and −2.5 + 6.6i along c. Depending on the polarisation, it reflects 38% across c and 46% along c, a contrast of 8 points.", "Between 0.5 and 5 eV, a small sphere of it in water absorbs with its most prominent peak at 1.91 eV, where its cross-section for each volume is 20 μm² per μm³ and ε is −3.7 + 6.7i for the polarisation that absorbs most. By 5 eV that cross-section has risen further, to 42. The sphere's plasmon needs ε₁ near −3.5 and a small ε₂.", "From 1.77 eV to 2.06 eV, ε₁ is negative for one polarisation and positive for another, and that is the widest of several such stretches. But to count as hyperbolic it has to be larger in size than ε₂ in both, and no such range is 0.05 eV wide. Within that stretch it comes nearest at 1.96 eV, where ε is 3.7 + 10i across c and −2.5 + 6.6i along c."]}, "run_times": {"this_property": ["r²SCAN single point with independent-particle optics (8 atoms, 484 k-points, 242-point k-mesh for the optics, 131 bands, k·p interpolation between the k-points): 72 s on 4 vCPUs (AMD EPYC)."]}}